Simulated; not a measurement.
{"formula": "ZnGe2As3", "space_group": "Cc", "property": "band gap", "method": {"name": "HSE06, without phonons or spin–orbit coupling", "program": "dft", "known_error": "In our tests HSE06 closed several narrow gaps, of up to 0.3 eV, and an optical one of 0.75 eV. A zero can also be false where the real crystal has a lower symmetry."}, "values": {"band_gap_eV": 0.0}, "structure": {"cell": {"a": 6.85, "b": 11.912, "c": 7.395, "beta": 110.95}, "sites": [["Zn", "4a", 0, 0.085, 0], ["Ge", "4a", 0.0082, 0.2449, 0.5077], ["Ge", "4a", 0.012, 0.4169, 0.9937], ["As", "4a", 0.3883, 0.0835, 0.1234], ["As", "4a", 0.3944, 0.2473, 0.6408], ["As", "4a", 0.3933, 0.4206, 0.1436]], "relaxed_in": "r²SCAN", "starting_structure": "a calculated one from the Alexandria database"}, "ground_state": {"method": "r²SCAN", "program": "dft", "energy_above_hull_meV_per_atom": 123, "band_gap_eV": 0.0, "magnetic_order": "none"}, "run_times": {"this_property": ["HSE06 single point with band energies (12 atoms, 4×4×4 k-mesh, bands at 6 k-points): 86 s on 16 vCPUs (Intel Xeon)."]}}